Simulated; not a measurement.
{"formula": "C8H7BaNO5", "space_group": "P-1", "property": "electric field gradients and quadrupole couplings", "method": {"name": "r²SCAN+rVV10", "program": "dft", "known_error": "In our tests on 74 crystals, 83 quadrupole couplings of various elements lay typically 10% from the measured ones, and within 25% four times in five, though small ones can be far off."}, "notes": ["The gradients are for atoms at rest. Vzz is the tensor's principal value of largest size. A coupling is the size of eQVzz/h, for the isotope's tabulated quadrupole moment Q (Stone, IAEA, INDC(NDS)-0833, 2021). A site's number counts its element's sites in the structure's order.", "Our tests had no ²H, and no ¹⁴N in a molecule. Where water or a CH₃, NH₃ or NH₄ group turns, a measured coupling is an average, and can be far smaller.", "The remaining notes are on the crystal's structure and ground state.", "The gap in r²SCAN+rVV10 is typically 20 to 30% too narrow, by our tests."], "caution": "Some of these results are doubtful; see the notes after them.", "values": {"sites": {"Ba": {"Vzz_1e21_V_per_m2": 8.83, "asymmetry": 0.59, "isotope": "137Ba", "quadrupole_coupling_size_MHz": 50.4, "highest_NQR_line_MHz": 26.6}, "C1": {"Vzz_1e21_V_per_m2": 3.83, "asymmetry": 0.32}, "C2": {"Vzz_1e21_V_per_m2": 2.83, "asymmetry": 0.05}, "C3": {"Vzz_1e21_V_per_m2": 3.81, "asymmetry": 0.32}, "C4": {"Vzz_1e21_V_per_m2": 2.59, "asymmetry": 0.43}, "C5": {"Vzz_1e21_V_per_m2": 2.6, "asymmetry": 0.39}, "C6": {"Vzz_1e21_V_per_m2": 2.36, "asymmetry": 0.15}, "C7": {"Vzz_1e21_V_per_m2": 2.26, "asymmetry": 0.2}, "C8": {"Vzz_1e21_V_per_m2": -2.74, "asymmetry": 0.87}, "O1": {"Vzz_1e21_V_per_m2": -12.5, "asymmetry": 0.59, "isotope": "17O", "quadrupole_coupling_size_MHz": 7.77, "highest_NQR_line_MHz": 2.2}, "O2": {"Vzz_1e21_V_per_m2": -13.8, "asymmetry": 0.77, "isotope": "17O", "quadrupole_coupling_size_MHz": 8.51, "highest_NQR_line_MHz": 2.34}, "O3": {"Vzz_1e21_V_per_m2": -12.6, "asymmetry": 0.6, "isotope": "17O", "quadrupole_coupling_size_MHz": 7.79, "highest_NQR_line_MHz": 2.2}, "O4": {"Vzz_1e21_V_per_m2": -12.4, "asymmetry": 0.59, "isotope": "17O", "quadrupole_coupling_size_MHz": 7.7, "highest_NQR_line_MHz": 2.18}, "O5": {"Vzz_1e21_V_per_m2": -12.8, "asymmetry": 0.5, "isotope": "17O", "quadrupole_coupling_size_MHz": 7.9, "highest_NQR_line_MHz": 2.27}, "N": {"Vzz_1e21_V_per_m2": -8.08, "asymmetry": 0.35, "Vzz_axis": "at 72° to the line to its nearest atom, an H", "isotope": "14N", "quadrupole_coupling_size_MHz": 3.99, "highest_NQR_line_MHz": 3.34}, "H1": {"Vzz_1e21_V_per_m2": 3.36, "asymmetry": 0.17, "isotope": "2H", "quadrupole_coupling_size_MHz": 0.232, "highest_NQR_line_MHz": 0.184}, "H2": {"Vzz_1e21_V_per_m2": 2.96, "asymmetry": 0.06, "isotope": "2H", "quadrupole_coupling_size_MHz": 0.205, "highest_NQR_line_MHz": 0.157}, "H3": {"Vzz_1e21_V_per_m2": 3.47, "asymmetry": 0.14, "isotope": "2H", "quadrupole_coupling_size_MHz": 0.24, "highest_NQR_line_MHz": 0.188}, "H4": {"Vzz_1e21_V_per_m2": 2.89, "asymmetry": 0.06, "isotope": "2H", "quadrupole_coupling_size_MHz": 0.199, "highest_NQR_line_MHz": 0.153}, "H5": {"Vzz_1e21_V_per_m2": 2.87, "asymmetry": 0.05, "isotope": "2H", "quadrupole_coupling_size_MHz": 0.199, "highest_NQR_line_MHz": 0.151}, "H6": {"Vzz_1e21_V_per_m2": 3.37, "asymmetry": 0.16, "isotope": "2H", "quadrupole_coupling_size_MHz": 0.233, "highest_NQR_line_MHz": 0.184}, "H7": {"Vzz_1e21_V_per_m2": 3.46, "asymmetry": 0.15, "isotope": "2H", "quadrupole_coupling_size_MHz": 0.239, "highest_NQR_line_MHz": 0.188}}}, "structure": {"cell": {"a": 7.531, "b": 7.895, "c": 8.303, "alpha": 79.67, "beta": 65.43, "gamma": 84.99}, "sites": [["Ba", "2i", 0.0456, 0.1001, 0.2136], ["C", "2i", 0.2032, 0.7262, 0.3374], ["C", "2i", 0.2418, 0.4801, 0.5582], ["C", "2i", 0.2542, 0.2337, 0.792], ["C", "2i", 0.2578, 0.5427, 0.3851], ["C", "2i", 0.2818, 0.3071, 0.6038], ["C", "2i", 0.3246, 0.435, 0.2552], ["C", "2i", 0.344, 0.1989, 0.4748], ["C", "2i", 0.3744, 0.2631, 0.2971], ["O", "2i", 0.1449, 0.8236, 0.4555], ["O", "2i", 0.1743, 0.6667, 0.9074], ["O", "2i", 0.2151, 0.0737, 0.8433], ["O", "2i", 0.2164, 0.778, 0.1795], ["O", "2i", 0.2681, 0.3279, 0.8927], ["N", "2i", 0.4387, 0.154, 0.1686], ["H", "2i", 0.21, 0.545, 0.9001], ["H", "2i", 0.1965, 0.5653, 0.6567], ["H", "2i", 0.1906, 0.6926, 1.0113], ["H", "2i", 0.3425, 0.4855, 0.1192], ["H", "2i", 0.3731, 0.0637, 0.5108], ["H", "2i", 0.4674, 0.94, 0.8125], ["H", "2i", 0.4987, 0.7835, 0.9594]], "relaxed_in": "r²SCAN+rVV10", "starting_structure": "a measured one from the Crystallography Open Database"}, "ground_state": {"method": "r²SCAN+rVV10", "program": "dft", "energy_above_hull_meV_per_atom": 126, "magnetic_order": "none"}, "notes_on_the_results": {"notes": ["By Löwdin's projections, N's p orbital along the axis of Vzz holds 1.67 electrons, and the two across it 1.27 each on average. These counts move charge from anions to cations, so they compare only between sites with like neighbours, and to about 0.03 electron. In our tests such counts followed large changes of a gradient, but not always those of about 10%.", "Where the asymmetry is near 1, Vzz's sign and axis say little."]}, "run_times": {"this_property": ["r²SCAN+rVV10 single point with electric field gradients (44 atoms, 96 k-points): 54 s on 16 vCPUs (Intel Xeon).", "r²SCAN+rVV10 single point (44 atoms, 96 k-points): 32 s on 16 vCPUs (AMD EPYC).", "Together these used 23 vCPU-minutes."]}}